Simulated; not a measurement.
{"formula": "FrNa5P2", "space_group": "Immm", "property": "refractive index and optical absorption", "method": {"name": "r²SCAN+rVV10 by independent particles, moved to HSE06's gap, without excitons, local fields, phonons or spin–orbit coupling", "program": "dft", "known_error": "In our tests on 54 crystals with direct gaps over 1.2 eV, it missed the refractive index measured below the gap by 3% on average, while Abbe numbers were about a quarter too high, and absorption near the edge was often only half the measured."}, "notes": ["The remaining notes are on the crystal's structure and ground state.", "Nearly all the compounds of Fr from which the hull is built are copies of like elements' compounds, so a missing competing phase is likelier than usual."], "caution": "The crystal's structure or ground state is in some doubt; see the notes after the results.", "structure": {"cell": {"a": 4.918, "b": 8.589, "c": 11.739}, "sites": [["Fr", "2a", 0, 0, 0], ["Na", "2d", 0.5, 0, 0.5], ["Na", "8l", 0, 0.1774, 0.3024], ["P", "4j", 0.5, 0, 0.2666]], "relaxed_in": "r²SCAN+rVV10", "starting_structure": "a guess, made by putting other elements into another crystal's structure, with its cell estimated from like compounds, by learned potentials and a fit to DFT's volumes"}, "values": {"refractive_index_at_long_wavelengths": 2.67, "electronic_permittivity": 7.15, "refractive_index_at_589_nm": 2.91, "refractive_index_at_589_nm_by_polarisation": {"along a": 2.93, "along b": 2.58, "along c": 3.22}, "birefringence_at_long_wavelengths": 0.156, "birefringence_at_589_nm": 0.641, "abbe_number": null, "onset_of_direct_absorption_at_1_per_μm_eV": 0.61, "onset_above_band_gap_eV": 0.11, "onset_of_direct_absorption_at_10_per_μm_eV": 1.85, "direct_absorption_at_589_nm_per_μm": 15, "efficiency_of_an_ideal_solar_cell_0.5_μm_thick_by_direct_absorption_percent": 13.6}, "ground_state": {"method": "r²SCAN+rVV10", "program": "dft", "energy_above_hull_meV_per_atom": 30, "magnetic_order": "none"}, "notes_on_the_results": {"notes": ["Every transition is moved up by 0.23 eV, which makes the least direct gap 0.50 eV, as in HSE06. That is also its band gap.", "The transition across r²SCAN+rVV10's least direct gap, at Γ, is weak: its Kane energy 2|p|²/m is 0.87 eV, as a mean over polarisations (2.6 along a, 0.00 along b and 0.00 along c). The first transition at that point whose mean Kane energy is 1 eV or more lies 0.12 eV higher.", "Some polarisation reaches 1 per μm at 0.51 eV, and at 0.94 eV all of them do, a spread of 0.43 eV. By axis, it is first reached at 0.51 eV along a, 0.63 eV along b and 0.94 eV along c.", "Up to 7 eV, the mean ε₂, smoothed by 0.1 eV, has 5 peaks, of which the lowest in energy and the most prominent are 6.0 at 2.4 eV, 7.0 at 3.2 eV, 7.0 at 3.6 eV and 4.4 at 5.7 eV.", "Light of 589 nm lies above the direct gap, so the index there is the real part of a complex one, which we haven't tested and which can change fast with the wavelength. The mean index doesn't rise from 656 nm to 486, where it is 2.78 and 2.28, so it has no Abbe number.", "Sunlight (AM1.5G) offers 66.8 mA/cm² above the band gap of 0.50 eV, of which a film 500 nm thick on a mirror, with no reflection at its front, absorbs 62.5. With only the radiative loss of a perfect absorber with that gap, a film's efficiency would be 13.6%.", "The onsets share the error of HSE06's gap. In our tests on 27 semiconductors to which it gave under 1 eV, HSE06 missed the measured gap by 0.2 eV on average.", "The remaining notes are on the crystal's structure and ground state.", "In r²SCAN+rVV10, a gap as narrow as this crystal's is often half the real one, or less."]}, "run_times": {"this_property": ["HSE06 single point with band energies, 3 runs (8 atoms, 108 k-points): from 18 s (bands at 5 k-points) to 27 s (bands at 1 k-point) on 16 vCPUs (Intel Xeon), summing to 72 s.", "r²SCAN+rVV10 single point with independent-particle optics, 2 runs (8 atoms, 135 k-points): 53 s (1 k-point for the optics, 12 empty bands) and 5.5 min (44 empty bands, k·p interpolation between the k-points) on 4 vCPUs (Intel Xeon).", "Together these used 45 vCPU-minutes."]}}